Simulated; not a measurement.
{"formula": "Ga2MoO4(SeO3)2", "space_group": "Pnma", "property": "elastic stiffness", "method": {"name": "r²SCAN, from the stresses under strains of about 1% with the atoms relaxed, at 0 K", "program": "dft", "known_error": "In our tests of r²SCAN on semiconductors and insulators without moments, the bulk modulus was typically 6% from the measured one (167 crystals), and the shear modulus 4%, mostly too high (57)."}, "notes": ["The constants are the independent ones, in Voigt's notation, with x along a and y in the plane of a and b.", "The first three moduli are a polycrystal's, as Hill's means of Reuss's and Voigt's bounds, and they give the sound speeds and the Debye temperature. The hydrostatic bulk modulus is a single crystal's, in the limit of zero pressure. The minimum conductivity is Cahill's estimate of what vibrations alone would carry in the same solid fully disordered, at high temperature, and isn't the crystal's.", "An elastically stable crystal can still have unstable vibrations.", "The remaining notes are on the crystal's structure and ground state.", "In a wide-gap oxide of Ti, V, Nb, Ta, Mo or W, the gap in r²SCAN is typically 0 to 15% below the measured edge of absorption, by our tests."], "structure": {"cell": {"a": 8.802, "b": 6.034, "c": 15.056}, "sites": [["Ga", "8d", 0.0025, 0.0061, 0.1478], ["Mo", "4c", 0.333, 0.25, 0.1634], ["Se", "4c", 0.2723, 0.25, 0.4931], ["Se", "4c", 0.3109, 0.25, 0.8076], ["O", "4c", 0.1101, 0.25, 0.7991], ["O", "4c", 0.1314, 0.25, 0.1101], ["O", "4c", 0.4051, 0.25, 0.5813], ["O", "4c", 0.4094, 0.25, 0.28], ["O", "8d", 0.0838, 0.5268, 0.6147], ["O", "8d", 0.1619, 0.5285, 0.9364], ["O", "8d", 0.161, 0.5285, 0.2395]], "relaxed_in": "r²SCAN", "starting_structure": "a measured one from the Crystallography Open Database"}, "values": {"bulk_modulus_GPa": 45.2, "shear_modulus_GPa": 29.3, "young_modulus_GPa": 72.4, "poisson_ratio": 0.23, "elastically_stable": true, "elastic_constants_GPa": {"C11": 61.3, "C12": 28.2, "C13": 26.8, "C22": 127, "C23": 32.9, "C33": 63.9, "C44": 45.8, "C55": 17.7, "C66": 42.0}, "density_g_per_cm3": 4.6, "hydrostatic_bulk_modulus_GPa": 42.9, "bulk_modulus_bounds_GPa": [42.9, 47.6], "shear_modulus_bounds_GPa": [26.6, 32.1], "universal_anisotropy_index": 1.1, "bulk_over_shear_modulus": 1.54, "young_moduli_along_x_y_z_GPa": [48.2, 106, 48.5], "linear_compressibilities_along_x_y_z_per_TPa": [10.7, 2.99, 9.61], "longitudinal_sound_speed_km_per_s": 4.28, "transverse_sound_speed_km_per_s": 2.53, "mean_sound_speed_km_per_s": 2.8, "debye_temperature_K": 352, "minimum_lattice_thermal_conductivity_W_per_m_K": 0.92}, "ground_state": {"method": "r²SCAN", "program": "dft", "energy_above_hull_meV_per_atom": 0, "magnetic_order": "none"}, "run_times": {"this_property": ["r²SCAN relaxation in a fixed cell for the elastic constants, 7 runs (60 atoms, 24 k-points): from 31 s (7 steps) to 4.5 min (8 steps) on 16 vCPUs, summing to 14 min."]}}